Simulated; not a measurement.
{"material": "amorphous Zr₀.₇Ti₀.₃O₁.₄₅N₀.₃₆ on Si", "family": "amorphous insulators on silicon, germanium and other cubic channels", "design": {"channel": "Si", "host": "Zr", "guest": "Ti", "share": 0.3, "nitrogen": 0.2}, "what": "one periodic stack of amorphous Zr₀.₇Ti₀.₃O₁.₄₅N₀.₃₆ and Si(001), with two interfaces", "formula": "Ti12Zr28N18O69Si88", "method": "A stack is periodic, with two abrupt interfaces on Si(001), and has no native oxide, interlayer, hydrogen or fixed charge. The insulator has just enough extra anions to take the electrons of the faces' cut bonds. The insulator was melted and quenched between the faces by the learned potential PET-MAD, with every mass set to 25 u, under restraints that keep the channel whole, its back bonds free of anions, the anions apart and the film unpolarised. Then r²SCAN relaxed it for up to about eight steps at one k-point, with the channel's inner planes held, and lined up the two sides by the potentials at their atoms. The insulator's edges are medians over 6 cells of the glass alone, which PET-MAD quenched and r²SCAN relaxed. They are from PBE0 with 1/ε∞ of exact exchange, in one snapshot of PET-MAD's zero-point and 300 K vibrations. The channel's edges are HSE06's at r²SCAN's lattice, with the valence edge raised as spin–orbit coupling raises r²SCAN's. The code is our DFT code, but for the channel's lattice and spin–orbit shift and the glass's ε∞, which are VASP's.", "check_against_measurements": {"summary": "This method failed its check, against internal photoemission from one group on 12 channels and photoemission from seven groups on silicon. Between channels, a change in the insulator's conduction edge over the channel's valence edge was 0.68 eV off (root mean square), where 0.5 was allowed and predicting no change gives 0.70. A change of insulator was 0.69 eV off for electrons, against 0.64, and 0.87 for holes, against 0.92. Without silica, both were about twice as far off as predicting no change. Against internal photoemission, the conduction edges of insulators other than silica lay 0.5 eV too low on silicon, on average, and 0.5 eV too high on germanium. Barriers for holes were 0.7 eV too high on average, and Al₂O₃'s and HfO₂'s on silicon 0.9 to 2.3 eV too high. Nine of the alloy channels weren't compared, SiGe among them. The channel's gap, which the barrier for electrons subtracts, is unchecked, as are the density, the permittivity and the bonds.", "properties": {}}, "caveats": ["The potential feels no long-range field, and it sets where the ions near the interface end up, and so the interface's dipole. Melting eight pairs again in r²SCAN moved their mean barriers by up to 0.7 eV, and the standard errors leave that out.", "A stack has a gap if r²SCAN gives it over 0.3 eV at its one k-point. The others are averaged in, and the mean is unsound if they are the majority.", "By our own rule, a cell is partly crystallised if its cations' strongest Bragg peak is over half a perfect crystal's. Glassy ones have 0.15 to 0.4 of it, and some lie between.", "The hybrid's gaps of these glasses can miss those of real films by about 2 eV either way. Silica's is 9.9 eV against a measured 8.9 (Afanas'ev and Stesmans, 2000)."], "why_null": "On silicon, melts by this potential put the conduction edges of Al₂O₃, AlN and ZrO₂ 0.9 to 1.7 eV below those from internal photoemission, so such melts' barriers are left null where the cations are mostly Al or mostly Zr.", "against_photoemission": "This very pair wasn't compared. In the check's ZrO₂ on Si, the insulator's conduction edge over the channel's valence edge is 0.57 eV below the median of 3 series of measurements (whose values span 1.0 eV), and the barrier for holes is 0.30 eV above the median of 3 series of measurements (whose values span 0.6 eV). Nitrogen moves the valence edge, and this design may miss by another amount.", "this_stack": {"electron_barrier_ev": null, "hole_barrier_ev": null, "r2scan_gap_at_one_k_point_ev": 0.369}, "mean_of_all_stacks": {"electron_barrier_ev": null, "hole_barrier_ev": null, "percent_with_a_gap": 90.0}, "partly_crystallised": false, "strongest_bragg_peak_of_the_cations": 0.248, "mean_atom_of_the_channel_faces": {"bonds_to_insulator_anions": 2.0, "bonds_to_insulator_cations": 0.0, "bonds_along_the_face": 0.0, "share_with_under_four_bonds": 0.0}, "largest_force_left_ev_angstrom": 0.034, "quench_ps": 13.8, "structure_from_learned_potential": {"lattice_angstrom": [[10.88, 0.0, 0.0], [0.0, 10.88, 0.0], [0.0, 0.0, 29.843]], "sites_fractional": [["Si", 0.0288, 0.0201, 0.4593], ["Si", 0.2401, 0.2244, 0.4624], ["Si", 0.9583, 0.4906, 0.4618], ["Si", 0.2772, 0.7814, 0.4588], ["Si", 0.4979, 0.9744, 0.4543], ["Si", 0.7439, 0.2848, 0.4605], ["Si", 0.5278, 0.538, 0.4536], ["Si", 0.7368, 0.7284, 0.4547], ["Si", 0.1228, 0.3789, 0.4203], ["Si", 0.3802, 0.1242, 0.413], ["Si", 0.1331, 0.8833, 0.4106], ["Si", 0.3754, 0.6348, 0.4113], ["Si", 0.6257, 0.389, 0.4072], ["Si", 0.871, 0.1327, 0.4186], ["Si", 0.6338, 0.8715, 0.4077], ["Si", 0.8742, 0.6233, 0.4074], ["Si", 0.0002, 0.2532, 0.3696], ["Si", 0.2564, 0.0042, 0.3643], ["Si", 0.0049, 0.7532, 0.3658], ["Si", 0.2474, 0.5001, 0.369], ["Si", 0.5014, 0.2523, 0.3659], ["Si", 0.7569, 0.0066, 0.3666], ["Si", 0.5007, 0.752, 0.3636], ["Si", 0.7525, 0.5027, 0.3614], ["Si", 0.125, 0.125, 0.319], ["Si", 0.375, 0.375, 0.319], ["Si", 0.125, 0.625, 0.319], ["Si", 0.375, 0.875, 0.319], ["Si", 0.625, 0.125, 0.319], ["Si", 0.875, 0.375, 0.319], ["Si", 0.625, 0.625, 0.319], ["Si", 0.875, 0.875, 0.319], ["Si", 0.0, 0.0, 0.2734], ["Si", 0.25, 0.25, 0.2734], ["Si", 0.0, 0.5, 0.2734], ["Si", 0.25, 0.75, 0.2734], ["Si", 0.5, 0.0, 0.2734], ["Si", 0.75, 0.25, 0.2734], ["Si", 0.5, 0.5, 0.2734], ["Si", 0.75, 0.75, 0.2734], ["Si", 0.125, 0.375, 0.2278], ["Si", 0.375, 0.125, 0.2278], ["Si", 0.125, 0.875, 0.2278], ["Si", 0.375, 0.625, 0.2278], ["Si", 0.625, 0.375, 0.2278], ["Si", 0.875, 0.125, 0.2278], ["Si", 0.625, 0.875, 0.2278], ["Si", 0.875, 0.625, 0.2278], ["Si", 0.0, 0.25, 0.1823], ["Si", 0.25, 0.0, 0.1823], ["Si", 0.0, 0.75, 0.1823], ["Si", 0.25, 0.5, 0.1823], ["Si", 0.5, 0.25, 0.1823], ["Si", 0.75, 0.0, 0.1823], ["Si", 0.5, 0.75, 0.1823], ["Si", 0.75, 0.5, 0.1823], ["Si", 0.125, 0.125, 0.1367], ["Si", 0.375, 0.375, 0.1367], ["Si", 0.125, 0.625, 0.1367], ["Si", 0.375, 0.875, 0.1367], ["Si", 0.625, 0.125, 0.1367], ["Si", 0.875, 0.375, 0.1367], ["Si", 0.625, 0.625, 0.1367], ["Si", 0.875, 0.875, 0.1367], ["Si", 0.9987, 0.0023, 0.0892], ["Si", 0.2476, 0.2518, 0.0948], ["Si", 0.9969, 0.5002, 0.0905], ["Si", 0.252, 0.7492, 0.0878], ["Si", 0.4991, 0.9996, 0.0906], ["Si", 0.747, 0.2542, 0.0869], ["Si", 0.4985, 0.5027, 0.0875], ["Si", 0.7469, 0.7504, 0.0931], ["Si", 0.1287, 0.3728, 0.0484], ["Si", 0.369, 0.1314, 0.0493], ["Si", 0.1255, 0.8755, 0.0425], ["Si", 0.3727, 0.6255, 0.038], ["Si", 0.6228, 0.3824, 0.0382], ["Si", 0.8719, 0.1251, 0.0411], ["Si", 0.6222, 0.8684, 0.0464], ["Si", 0.8601, 0.6208, 0.047], ["Si", 0.0248, 0.2372, 0.0005], ["Si", 0.2337, 0.0299, 0.9996], ["Si", 0.9688, 0.7623, 0.0054], ["Si", 0.2587, 0.4728, 0.9964], ["Si", 0.4656, 0.269, 0.0003], ["Si", 0.7603, 0.9719, 0.9998], ["Si", 0.5226, 0.7357, 0.9936], ["Si", 0.7277, 0.5332, 0.9902], ["O", 0.2111, 0.7567, 0.5074], ["O", 0.2738, 0.5612, 0.7418], ["N", 0.6414, 0.1751, 0.6945], ["O", 0.5747, 0.8807, 0.7562], ["O", 0.5751, 0.9894, 0.5019], ["O", 0.3488, 0.7848, 0.7207], ["Zr", 0.7138, 0.2689, 0.7613], ["Zr", 0.5723, 0.9828, 0.8141], ["O", 0.1563, 0.5192, 0.6477], ["O", 0.568, 0.6576, 0.6676], ["O", 0.6592, 0.34, 0.8231], ["O", 0.5999, 0.9093, 0.8777], ["Ti", 0.5752, 0.2456, 0.6384], ["Zr", 0.5915, 0.5314, 0.8113], ["N", 0.399, 0.22, 0.6567], ["O", 0.8508, 0.3871, 0.4769], ["O", 0.46, 0.3443, 0.7373], ["Zr", 0.8186, 0.371, 0.6366], ["N", 0.1171, 0.7423, 0.6812], ["O", 0.3209, 0.2488, 0.5073], ["N", 0.4051, 0.9022, 0.5746], ["O", 0.2908, 0.0087, 0.9488], ["O", 0.1919, 0.9789, 0.8676], ["O", 0.4851, 0.8156, 0.9472], ["O", 0.1755, 0.5063, 0.9532], ["O", 0.5659, 0.1503, 0.783], ["O", 0.3398, 0.7061, 0.632], ["O", 0.6928, 0.563, 0.8673], ["O", 0.0026, 0.3185, 0.9565], ["O", 0.5143, 0.6255, 0.758], ["Zr", 0.5332, 0.8272, 0.6942], ["Zr", 0.3842, 0.7463, 0.7904], ["Zr", 0.782, 0.0229, 0.8942], ["Zr", 0.9341, 0.9866, 0.7851], ["N", 0.7047, 0.4652, 0.749], ["Ti", 0.3852, 0.0449, 0.6163], ["O", 0.8653, 0.9132, 0.7267], ["O", 0.8735, 0.8703, 0.9863], ["Ti", 0.0593, 0.0954, 0.6371], ["O", 0.8908, 0.7357, 0.5791], ["O", 0.144, 0.4021, 0.8132], ["Zr", 0.6662, 0.1128, 0.5518], ["O", 0.84, 0.1312, 0.7473], ["Ti", 0.4999, 0.274, 0.8452], ["O", 0.9169, 0.2153, 0.6687], ["O", 0.4975, 0.109, 0.8681], ["Zr", 0.0146, 0.758, 0.5251], ["O", 0.3867, 0.4108, 0.5877], ["Ti", 0.0265, 0.3029, 0.8304], ["O", 0.1928, 0.3198, 0.7181], ["N", 0.9168, 0.3464, 0.7729], ["Zr", 0.2951, 0.3997, 0.7723], ["Zr", 0.0087, 0.6376, 0.629], ["O", 0.7857, 0.1999, 0.8902], ["Zr", 0.7958, 0.0601, 0.6849], ["N", 0.8145, 0.4789, 0.9468], ["Zr", 0.9665, 0.7972, 0.9021], ["O", 0.2089, 0.0056, 0.6298], ["O", 0.6527, 0.7021, 0.5838], ["Zr", 0.2454, 0.0724, 0.8091], ["O", 0.3369, 0.2292, 0.8142], ["N", 0.632, 0.6321, 0.4815], ["O", 0.7926, 0.7974, 0.8985], ["O", 0.7416, 0.2101, 0.6067], ["Ti", 0.7976, 0.85, 0.6161], ["O", 0.9309, 0.3988, 0.8705], ["O", 0.1302, 0.1251, 0.4741], ["Zr", 0.767, 0.5941, 0.5425], ["Zr", 0.5534, 0.8236, 0.5416], ["O", 0.875, 0.4989, 0.5947], ["Ti", 0.0557, 0.7108, 0.8118], ["O", 0.3652, 0.3716, 0.9828], ["O", 0.4292, 0.6712, 0.552], ["O", 0.4351, 0.439, 0.8212], ["O", 0.905, 0.9855, 0.6276], ["O", 0.3893, 0.4974, 0.6666], ["Zr", 0.6202, 0.7221, 0.8994], ["N", 0.509, 0.1579, 0.5816], ["O", 0.8026, 0.7701, 0.5022], ["Zr", 0.2723, 0.357, 0.6416], ["O", 0.0809, 0.8682, 0.7588], ["Zr", 0.0008, 0.4877, 0.9277], ["O", 0.9978, 0.9363, 0.5028], ["O", 0.7005, 0.9284, 0.572], ["N", 0.059, 0.1377, 0.7915], ["O", 0.5508, 0.3425, 0.8956], ["O", 0.6178, 0.476, 0.5592], ["Zr", 0.5485, 0.4972, 0.706], ["Ti", 0.2543, 0.631, 0.6838], ["Zr", 0.5085, 0.5645, 0.6057], ["O", 0.9699, 0.9922, 0.9105], ["O", 0.4011, 0.865, 0.4732], ["N", 0.6504, 0.2474, 0.5046], ["O", 0.4487, 0.4546, 0.4877], ["Ti", 0.3012, 0.763, 0.5754], ["O", 0.9782, 0.8523, 0.8347], ["Ti", 0.9759, 0.7737, 0.7184], ["O", 0.0733, 0.0612, 0.6962], ["Zr", 0.4749, 0.3284, 0.5329], ["O", 0.3891, 0.9222, 0.8132], ["N", 0.6254, 0.6385, 0.9671], ["Zr", 0.7396, 0.3792, 0.8933], ["Zr", 0.4964, 0.0118, 0.9293], ["O", 0.2213, 0.7067, 0.8143], ["O", 0.9149, 0.4699, 0.6847], ["N", 0.6818, 0.0086, 0.9525], ["Zr", 0.2347, 0.9311, 0.6978], ["O", 0.4928, 0.1717, 0.9609], ["N", 0.6327, 0.4112, 0.6485], ["Zr", 0.4457, 0.1491, 0.7195], ["O", 0.7694, 0.0016, 0.8232], ["O", 0.1292, 0.2405, 0.622], ["Ti", 0.1282, 0.0726, 0.9094], ["O", 0.1206, 0.7306, 0.5843], ["O", 0.0058, 0.6905, 0.9578], ["Ti", 0.8778, 0.4959, 0.7441], ["O", 0.6895, 0.906, 0.6622], ["N", 0.2939, 0.0543, 0.7429], ["O", 0.1122, 0.2078, 0.8772], ["N", 0.9672, 0.5861, 0.5065], ["N", 0.9558, 0.6476, 0.7631], ["O", 0.878, 0.7351, 0.6636], ["N", 0.4297, 0.9752, 0.6707], ["Zr", 0.0298, 0.2355, 0.7299], ["O", 0.0222, 0.6409, 0.8697], ["O", 0.5087, 0.6934, 0.8418], ["O", 0.1192, 0.1234, 0.9806]]}, "structure_after_r2scan": {"lattice_angstrom": [[10.88, 0.0, 0.0], [0.0, 10.88, 0.0], [0.0, 0.0, 29.843]], "sites_fractional": [["Si", 0.0278, 0.0181, 0.4579], ["Si", 0.2378, 0.2193, 0.4608], ["Si", 0.957, 0.4851, 0.4617], ["Si", 0.2747, 0.7788, 0.4564], ["Si", 0.4954, 0.9697, 0.4533], ["Si", 0.7428, 0.2825, 0.4601], ["Si", 0.5268, 0.5378, 0.4539], ["Si", 0.7363, 0.7269, 0.4543], ["Si", 0.1223, 0.3755, 0.4208], ["Si", 0.3797, 0.1223, 0.4128], ["Si", 0.1311, 0.8826, 0.4094], ["Si", 0.374, 0.6318, 0.411], ["Si", 0.6255, 0.3893, 0.4077], ["Si", 0.8699, 0.1313, 0.4186], ["Si", 0.634, 0.8707, 0.4073], ["Si", 0.874, 0.6194, 0.4079], ["Si", 0.9998, 0.2521, 0.3693], ["Si", 0.2562, 0.0032, 0.3636], ["Si", 0.0028, 0.7512, 0.3655], ["Si", 0.2461, 0.4978, 0.3685], ["Si", 0.501, 0.2522, 0.3659], ["Si", 0.7564, 0.0062, 0.3661], ["Si", 0.5, 0.7505, 0.3635], ["Si", 0.7517, 0.5018, 0.3612], ["Si", 0.125, 0.125, 0.319], ["Si", 0.375, 0.375, 0.319], ["Si", 0.125, 0.625, 0.319], ["Si", 0.375, 0.875, 0.319], ["Si", 0.625, 0.125, 0.319], ["Si", 0.875, 0.375, 0.319], ["Si", 0.625, 0.625, 0.319], ["Si", 0.875, 0.875, 0.319], ["Si", 0.0, 0.0, 0.2734], ["Si", 0.25, 0.25, 0.2734], ["Si", 0.0, 0.5, 0.2734], ["Si", 0.25, 0.75, 0.2734], ["Si", 0.5, 0.0, 0.2734], ["Si", 0.75, 0.25, 0.2734], ["Si", 0.5, 0.5, 0.2734], ["Si", 0.75, 0.75, 0.2734], ["Si", 0.125, 0.375, 0.2278], ["Si", 0.375, 0.125, 0.2278], ["Si", 0.125, 0.875, 0.2278], ["Si", 0.375, 0.625, 0.2278], ["Si", 0.625, 0.375, 0.2278], ["Si", 0.875, 0.125, 0.2278], ["Si", 0.625, 0.875, 0.2278], ["Si", 0.875, 0.625, 0.2278], ["Si", 0.0, 0.25, 0.1823], ["Si", 0.25, 0.0, 0.1823], ["Si", 0.0, 0.75, 0.1823], ["Si", 0.25, 0.5, 0.1823], ["Si", 0.5, 0.25, 0.1823], ["Si", 0.75, 0.0, 0.1823], ["Si", 0.5, 0.75, 0.1823], ["Si", 0.75, 0.5, 0.1823], ["Si", 0.125, 0.125, 0.1367], ["Si", 0.375, 0.375, 0.1367], ["Si", 0.125, 0.625, 0.1367], ["Si", 0.375, 0.875, 0.1367], ["Si", 0.625, 0.125, 0.1367], ["Si", 0.875, 0.375, 0.1367], ["Si", 0.625, 0.625, 0.1367], ["Si", 0.875, 0.875, 0.1367], ["Si", 0.0, 0.0012, 0.0892], ["Si", 0.2488, 0.2499, 0.095], ["Si", 0.9983, 0.4988, 0.0907], ["Si", 0.253, 0.7479, 0.088], ["Si", 0.4998, 0.9984, 0.091], ["Si", 0.7478, 0.2533, 0.0873], ["Si", 0.4995, 0.5012, 0.0875], ["Si", 0.7481, 0.7489, 0.0928], ["Si", 0.1292, 0.3704, 0.0488], ["Si", 0.3702, 0.1286, 0.0495], ["Si", 0.1268, 0.8735, 0.0423], ["Si", 0.3738, 0.6238, 0.0379], ["Si", 0.6239, 0.3797, 0.038], ["Si", 0.8724, 0.1243, 0.0413], ["Si", 0.6219, 0.8676, 0.0464], ["Si", 0.8629, 0.6186, 0.0467], ["Si", 0.0273, 0.2337, 0.0011], ["Si", 0.2353, 0.0273, 0.0003], ["Si", 0.97, 0.7611, 0.0048], ["Si", 0.2607, 0.4685, 0.9975], ["Si", 0.4663, 0.2651, 0.0006], ["Si", 0.7621, 0.97, 0.0006], ["Si", 0.5257, 0.7328, 0.9939], ["Si", 0.7308, 0.5297, 0.9907], ["O", 0.2107, 0.7484, 0.5053], ["O", 0.2796, 0.5452, 0.7386], ["N", 0.6439, 0.1602, 0.6918], ["O", 0.5724, 0.8682, 0.7571], ["O", 0.5746, 0.9791, 0.5012], ["O", 0.3509, 0.7733, 0.72], ["Zr", 0.7124, 0.255, 0.7615], ["Zr", 0.5759, 0.975, 0.8144], ["O", 0.1581, 0.5083, 0.6457], ["O", 0.5695, 0.6455, 0.6667], ["O", 0.6587, 0.3269, 0.8238], ["O", 0.6061, 0.9037, 0.8777], ["Ti", 0.5767, 0.2342, 0.6375], ["Zr", 0.5944, 0.5242, 0.8116], ["N", 0.4005, 0.2072, 0.6555], ["O", 0.8443, 0.388, 0.4793], ["O", 0.4615, 0.3313, 0.7361], ["Zr", 0.8204, 0.3558, 0.636], ["N", 0.1215, 0.7315, 0.6794], ["O", 0.3191, 0.2437, 0.506], ["N", 0.4095, 0.89, 0.5738], ["O", 0.2932, 0.0053, 0.9494], ["O", 0.1963, 0.9705, 0.8676], ["O", 0.4888, 0.8121, 0.9473], ["O", 0.1772, 0.5034, 0.9543], ["O", 0.5683, 0.1361, 0.7798], ["O", 0.3429, 0.691, 0.6296], ["O", 0.6957, 0.5549, 0.8674], ["O", 0.0057, 0.3125, 0.9563], ["O", 0.5215, 0.6183, 0.7572], ["Zr", 0.5352, 0.8135, 0.6946], ["Zr", 0.3924, 0.7428, 0.7902], ["Zr", 0.7866, 0.015, 0.8945], ["Zr", 0.9389, 0.981, 0.7829], ["N", 0.7051, 0.4512, 0.7497], ["Ti", 0.3876, 0.0293, 0.6155], ["O", 0.8668, 0.9023, 0.7256], ["O", 0.8735, 0.8687, 0.9871], ["Ti", 0.0619, 0.084, 0.6358], ["O", 0.8952, 0.7266, 0.578], ["O", 0.1461, 0.3949, 0.8125], ["Zr", 0.6635, 0.1026, 0.5499], ["O", 0.8449, 0.126, 0.7436], ["Ti", 0.501, 0.2718, 0.8475], ["O", 0.9189, 0.1915, 0.6626], ["O", 0.5068, 0.1054, 0.8678], ["Zr", 0.0148, 0.7554, 0.523], ["O", 0.3917, 0.3998, 0.5867], ["Ti", 0.0289, 0.295, 0.8297], ["O", 0.1912, 0.308, 0.7179], ["N", 0.9141, 0.3348, 0.7778], ["Zr", 0.2958, 0.3873, 0.7714], ["Zr", 0.0188, 0.6329, 0.6258], ["O", 0.7879, 0.1927, 0.8919], ["Zr", 0.7976, 0.0429, 0.6829], ["N", 0.8181, 0.4733, 0.9473], ["Zr", 0.9748, 0.7904, 0.8996], ["O", 0.2112, 0.992, 0.6295], ["O", 0.6586, 0.6954, 0.5835], ["Zr", 0.2448, 0.0677, 0.8097], ["O", 0.3399, 0.2212, 0.8146], ["N", 0.6279, 0.6361, 0.4826], ["O", 0.7998, 0.7892, 0.8969], ["O", 0.7398, 0.2045, 0.604], ["Ti", 0.7936, 0.8357, 0.6134], ["O", 0.9361, 0.3911, 0.8717], ["O", 0.1279, 0.1221, 0.4748], ["Zr", 0.7756, 0.5834, 0.541], ["Zr", 0.5608, 0.8075, 0.5378], ["O", 0.8825, 0.4915, 0.5989], ["Ti", 0.0612, 0.7012, 0.8098], ["O", 0.3657, 0.3669, 0.9826], ["O", 0.4349, 0.6601, 0.5503], ["O", 0.4374, 0.4334, 0.8201], ["O", 0.9054, 0.9663, 0.6265], ["O", 0.3929, 0.4851, 0.665], ["Zr", 0.6264, 0.717, 0.8999], ["N", 0.5085, 0.1443, 0.5815], ["O", 0.8031, 0.7658, 0.5023], ["Zr", 0.2776, 0.3456, 0.6393], ["O", 0.0839, 0.8606, 0.7548], ["Zr", 0.0044, 0.4819, 0.9285], ["O", 0.9971, 0.9324, 0.5013], ["O", 0.7038, 0.9195, 0.5704], ["N", 0.0603, 0.1324, 0.79], ["O", 0.5527, 0.3427, 0.8968], ["O", 0.6281, 0.4684, 0.5593], ["Zr", 0.5476, 0.4861, 0.7059], ["Ti", 0.2579, 0.6195, 0.6817], ["Zr", 0.5148, 0.554, 0.6047], ["O", 0.9757, 0.9847, 0.9098], ["O", 0.3978, 0.8615, 0.4719], ["N", 0.6476, 0.2381, 0.5033], ["O", 0.4518, 0.4515, 0.4885], ["Ti", 0.3061, 0.7524, 0.5729], ["O", 0.9863, 0.8451, 0.8316], ["Ti", 0.9777, 0.7609, 0.7163], ["O", 0.0767, 0.0562, 0.6954], ["Zr", 0.4736, 0.3188, 0.5304], ["O", 0.3931, 0.9165, 0.8143], ["N", 0.6302, 0.637, 0.9675], ["Zr", 0.7457, 0.3723, 0.8943], ["Zr", 0.501, 0.0081, 0.9297], ["O", 0.2267, 0.6992, 0.8107], ["O", 0.9246, 0.4115, 0.6926], ["N", 0.6849, 0.0022, 0.9522], ["Zr", 0.2341, 0.9201, 0.6984], ["O", 0.4963, 0.1688, 0.9606], ["N", 0.635, 0.3999, 0.6488], ["Zr", 0.4473, 0.1338, 0.7184], ["O", 0.7753, 0.9985, 0.8224], ["O", 0.133, 0.2279, 0.6213], ["Ti", 0.1338, 0.0654, 0.9097], ["O", 0.1246, 0.7295, 0.5822], ["O", 0.0082, 0.6904, 0.9568], ["Ti", 0.8785, 0.479, 0.7469], ["O", 0.6906, 0.8892, 0.6613], ["N", 0.2963, 0.0429, 0.7432], ["O", 0.1199, 0.1979, 0.8763], ["N", 0.9651, 0.5791, 0.5074], ["N", 0.9607, 0.6353, 0.7612], ["O", 0.8834, 0.7141, 0.6636], ["N", 0.4335, 0.9633, 0.6705], ["Zr", 0.0218, 0.2363, 0.725], ["O", 0.0282, 0.6341, 0.8673], ["O", 0.5157, 0.6881, 0.8409], ["O", 0.1207, 0.1197, 0.981]]}, "definitions": "The barrier for holes is the channel's valence edge less the insulator's, and that for electrons is the insulator's conduction edge less the channel's. By our own rule, the glass's valence edge passes over one filled level for every 20 anions, which in oxides usually puts it 0.2 to 0.7 eV under the highest, and with nitrogen can put it further. Its conduction edge passes over up to as many empty levels that are spread over fewer than ten atoms.", "run_times": ["r²SCAN and HSE06 on the channel's crystal in our DFT code (8 atoms): 26 s on 16 vCPUs (Intel Xeon).", "melt, quench and vibrations of the glass with PET-MAD, 6 runs (104 atoms): 1,707 to 2,319 s each on 4 vCPUs (AMD EPYC).", "r²SCAN relaxation of the glass in our DFT code, 6 runs (104 atoms): 176 to 435 s each on 16 vCPUs (AMD EPYC, Intel Xeon).", "levels of the glass in our DFT code, once with HSE06 and twice with dielectric-dependent PBE0, 6 runs (104 atoms): 239 to 404 s each on 16 vCPUs (AMD EPYC, Intel Xeon).", "melt and quench of the insulator on the channel with PET-MAD, 10 runs (215 atoms): 553 to 1,482 s each on 16 vCPUs (AMD EPYC, Intel Xeon).", "r²SCAN relaxation of the stack in our DFT code, 10 runs (215 atoms): 117 to 419 s each on 16 vCPUs (AMD EPYC, Intel Xeon)."]}